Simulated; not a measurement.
{"formula": "RuPd7Pt4", "space_group": "P-3m1", "property": "magnetocrystalline anisotropy and orbital moments", "method": {"name": "r²SCAN with spin–orbit coupling, in the projected form, by second variation, summed by tetrahedra", "program": "dft", "known_error": "On 20 ferromagnetic metals in our tests, given their measured structures and orders, it had the measured easy direction for 16 and the anisotropy constant within a factor of two for 10, but another order can reverse its sign. r²SCAN has no unique form for spins that can tilt. On 60 random magnets with small cells, in the DFT code but with smearing, older PAW data and coarser k-meshes, the spin–orbit part in its multicollinear form, which we trust less, differed from the projected form's by a median of 21%, and had the other sign for 6. In the projected form, second variation came within 10% of self-consistent runs for 56 of the 58 of those that had both."}, "notes": ["With so heavy an element, second variation can be a third off a self-consistent result.", "The anisotropy is for 0 K, and includes the dipolar energy. We haven't tested the orbital moments against measurements.", "An element's sites are numbered as they come in the structure."], "caution": "The crystal's structure or ground state is in some doubt; see the notes after the results.", "structure": {"cell": {"a": 2.751, "c": 27.285}, "sites": [["Ru", "1a", 0, 0, 0], ["Pd", "1b", 0, 0, 0.5], ["Pd", "2c", 0, 0, 0.2487], ["Pd", "2d", "1/3", "2/3", 0.079], ["Pd", "2d", "1/3", "2/3", 0.3317], ["Pt", "2d", "1/3", "2/3", 0.584], ["Pt", "2d", "1/3", "2/3", 0.836]], "relaxed_in": "r²SCAN", "starting_structure": "a calculated one from the Alexandria database"}, "values": {"anisotropy_constant_MJ_per_m3": 0.4, "anisotropy_energy_meV_per_magnetic_atom": 0.064, "easy_axis": "c", "direction_is_clear_of_the_k_point_error": true, "spin_magnetisation_T": 0.16, "orbital_moments_μB": {"spins along c": {"Ru": 0.002, "Pd1": 0.029, "Pd2": 0.035, "Pd3": 0.002, "Pd4": 0.038, "Pt1": 0.066, "Pt2": 0.021}, "spins along a": {"Ru": 0.002, "Pd1": -0.011, "Pd2": 0.027, "Pd3": -0.003, "Pd4": 0.019, "Pt1": 0.114, "Pt2": 0.036}}}, "ground_state": {"method": "r²SCAN", "program": "dft", "energy_above_hull_meV_per_atom": 35, "magnetic_order": "ferromagnetic", "kind_of_order_is_decided_in_this_method": false}, "notes_on_the_results": {"notes": ["Spin–orbit coupling is added to the collinear state by second variation. In r²SCAN the spin moments within atomic spheres are Ru −0.04, Pd1 0.38, Pd2 0.31, Pd4 0.36, Pt1 0.31, Pt2 0.10 μB. The magnetic atoms are taken to be those of Pd1, Pd2, Pd4 and Pt1.", "The easy axis is c. Spins at right angles to it, along a, cost 0.064 meV per magnetic atom more, so K = 0.40 MJ/m³, to within about 0.08 from the k-points and how they are summed.", "In meV per magnetic atom, the energy along a less that along c is made of +0.074 from spin–orbit coupling in second variation with smearing, −0.008 from removing the smearing and −0.001 from the dipolar fields between the atoms (without a sample's shape). Half the change in each element's spin–orbit energy is Ru +0.001, Pd −0.053, Pt −0.014. That splits what two elements cause together equally between them, and would add up to the first part if second order were exact. Here the shares add up to −0.066, which is far from it, so they are at best a rough guide to which element causes the anisotropy.", "Orbital moments are means over a site's atoms, projected on orthogonalised (Löwdin) atomic orbitals, in second variation, and positive where parallel to the atom's spin.", "The anisotropy field 2|K|/M would be 6.4 T and the hardness 4.50, but no field, magnetic hardness or energy product is given as a value where μ₀M is under 0.2 T.", "The dipolar part is summed over the spin density of the run without spin–orbit coupling. It leaves out each atom's field on itself, taking an atom to be all the points that lie nearest to it.", "In its projected form, r²SCAN sees the spin density only along the direction that is being tested, so a tilt of the spins away from that direction has no exchange field.", "By the DFT code's own check, second variation's spin–orbit part may be off even in sign, through terms of higher order in the coupling or too coarse a k-mesh.", "The finest k-mesh has 6,075 points. The directions' energies are summed on it by tetrahedra, which have no smearing but converge more slowly with the k-mesh. The density, the spin and orbital moments and the elements' shares have a Gaussian smearing of 0.1 eV. The PAW data and the cutoff, of 627 eV, are the defaults of the DFT code.", "The remaining notes are on the crystal's structure and ground state.", "The magnetic order is undecided, since the lowest states are too close to rank with confidence. DFT often gives a metal weak moments that the real one lacks, so this one's may not be real.", "Spin–orbit coupling takes the ground state's largest spin moment from 0.36 to 0.21 μB."]}, "run_times": {"this_property": ["r²SCAN single point (12 atoms, 225 k-points, spin-polarised): 56 s on 4 vCPUs (Intel Xeon).", "NumPy and SciPy, dipolar sum over the spin density: 12 s on 4 vCPUs (Intel Xeon).", "r²SCAN single point with force-theorem magnetic anisotropy, continued from the converged state, 2 runs (12 atoms, 225 k-points, spin-polarised): 7.3 min (1,800-point k-mesh for the non-self-consistent bands) and 16 min (6,075-point k-mesh for the non-self-consistent bands) on 4 vCPUs (Intel Xeon).", "Together these used 99 vCPU-minutes."]}}